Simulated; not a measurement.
{"reaction": "Ga(mmp)3 → Ga(mmp)2 + mmp", "what": "Loss of mmp from tris(1-methoxy-2-methyl-2-propoxo)gallium as a radical, in the gas", "ligands": {"mmp": "1-methoxy-2-methyl-2-propoxo"}, "about": "Each species is calculated as one uncharged molecule in vacuum, in its lowest form found, whatever its form in a real solid, liquid or vapour. Molecules are chosen to fill series, and some have never been made.", "series": ["Loss of mmp from M(mmp)3 as a radical, in the gas", "Loss of X from GaX3 as a radical, in the gas"], "method": {"program": "The DFT code, in Gaussian basis sets, with all electrons and scalar relativity (X2C).", "structures": "Shapes, conformers and spins were searched with the learned potential OrbMol-v2. The lowest few of each spin were then relaxed in PBE0-D3(BJ), which also gave the harmonic vibrations. That used x2c-TZVPPall on C and H, and the energies' basis on other atoms.", "energies": "Single points on those structures, each with a search for lower electronic states, in x2c-TZVPPall (quadruple zeta from K on) with added diffuse functions, and with no counterpoise correction. Open shells are unrestricted, and so is a singlet where that lowers it. Each species has the spin that is lowest in ωB97M-V, which is the main method. ωB97M(2) is a double hybrid.", "thermal_terms": "An ideal gas at 1 bar, of rigid rotors with PBE0-D3(BJ)'s unscaled harmonic vibrations. The entropy of modes under about 100 cm⁻¹ is damped by Grimme's formula. Only one conformer counts, so entropies and free energies of floppy molecules are rough. All the methods share these terms, and the spin–orbit shift.", "charges_and_bond_orders": "Intrinsic charges and spin populations come from the DFT code's own form of intrinsic atomic orbitals, and bond orders are Wiberg–Mayer indices in similar orbitals.", "spin_orbit_coupling": "Only degenerate radicals' first-order lowering is counted, from their PBE0 orbitals, or for a free atom from the DFT code's built-in PBE atom."}, "check_against_measurements": "This reaction counts as unchecked, as the check had too few cases like it. On 36 measured main-group bond enthalpies (nearly all to H, halogens or alkyls, and none of them to Ga or In), ωB97M-V is off by a mean of 10 kJ/mol (3.1%), and passes the marks that were set beforehand.", "check_of_the_search": "Of 139 random reactions that were searched again, with 2.5 times the effort and other random starts, 0 of 263 species and 2 of 32 saddles came out over 4 kJ/mol lower. The largest fall in a barrier was 41 kJ/mol (13%). The reaction enthalpies moved by a mean of 0.1 kJ/mol (0.04%). That leaves out 1 whose repeat hadn't ended.", "products_less_reactants": {"enthalpy_at_298_K_kJ_per_mol": {"ωB97M-V": 406.7, "PBE0-D3(BJ)": 378.0, "r²SCAN-D4": 366.9, "ωB97M(2)": 410.7}, "agreement": "The 4 values agree on its sign. They span 44 kJ/mol, or 11% of ωB97M-V's.", "its_parts_kJ_per_mol": {"ωB97M-V electronic energy": 418.3, "spin–orbit shift": 0.0, "PBE0-D3(BJ) zero-point energy": -12.6, "heating to 298 K": 1.0}, "PBE0-D3(BJ)_entropy_at_298_K_J_per_mol_K": 224, "ωB97M-V_Gibbs_energy_at_1_bar_kJ_per_mol": {"298 K": 340, "500 K": 292, "700 K": 245}, "D3(BJ)_dispersion's_part_of_PBE0's_value_kJ_per_mol": 32.8}, "the_broken_bond_in_PBE0-D3(BJ)": {"ligand": "mmp", "binds": "by 1 of its 2 possible donor atoms", "distances_Å": {"Ga–O": [1.797, 2.96]}, "sum_of_those_bonds'_orders": 0.8, "relaxed_force_constant_N_per_m": 299, "ligand's_intrinsic_charge_e": -0.42, "ligand's_Bader_charge_e": -0.68, "electronic_energy_to_part_the_unrelaxed_fragments_kJ_per_mol": 410, "their_relaxation_afterwards_kJ_per_mol": {"the rest": -8, "the ligand": -14}}, "ceilings_on_the_rate": {"method": "A rough ceiling, as no path was searched: the equilibrium constant, times the rate at which the two products would rejoin if every collision of hard spheres 5 Å across did so, and at most kT/h. A barrier to rejoining, a change of spin or the need to line up makes the real rate lower, perhaps by powers of ten. It's the forward rate alone, in the high-pressure limit, so a small molecule at a reactor's pressure can be far slower, and a surface far faster. The rates aren't checked against measurements, and an error of 10 kJ/mol changes one 8-fold at 300 °C. The methods share their entropies, whose error can be tenfold too, and isn't in the spread.", "200 °C": {"log10_of_the_rate_per_s": {"ωB97M-V": -23.3, "PBE0-D3(BJ)": -20.2, "r²SCAN-D4": -18.9, "ωB97M(2)": -23.8}, "spread_across_methods_in_powers_of_ten": 4.8, "in_ωB97M-V": {"set_by": "the products' parting", "ΔH_kJ_per_mol": 405, "log10_of_the_prefactor_of_exp(−ΔH/RT)_per_s": 21.4}}, "300 °C": {"log10_of_the_rate_per_s": {"ωB97M-V": -15.5, "PBE0-D3(BJ)": -12.8, "r²SCAN-D4": -11.8, "ωB97M(2)": -15.8}, "spread_across_methods_in_powers_of_ten": 4.0, "in_ωB97M-V": {"set_by": "the products' parting", "ΔH_kJ_per_mol": 404, "log10_of_the_prefactor_of_exp(−ΔH/RT)_per_s": 21.4}}, "400 °C": {"log10_of_the_rate_per_s": {"ωB97M-V": -9.9, "PBE0-D3(BJ)": -7.7, "r²SCAN-D4": -6.8, "ωB97M(2)": -10.2}, "spread_across_methods_in_powers_of_ten": 3.4, "in_ωB97M-V": {"set_by": "the products' parting", "ΔH_kJ_per_mol": 403, "log10_of_the_prefactor_of_exp(−ΔH/RT)_per_s": 21.4}}}, "species": [{"species": "Ga(mmp)3", "name": "tris(1-methoxy-2-methyl-2-propoxo)gallium", "formula": "C15H33GaO6", "spin": "singlet", "starts_relaxed": {"by the learned potential": 40, "by DFT, until clearly higher": 4}, "in_PBE0-D3(BJ)": {"bonds_to_the_centre": [{"ligand": "mmp", "count": 1, "binds": "by 2 of its 2 possible donor atoms", "distances_Å": {"Ga–O": [1.826, 2.177]}, "sum_of_those_bonds'_orders": 0.94, "ligand's_intrinsic_charge_e": -0.34}, {"ligand": "mmp", "count": 1, "binds": "by 1 of its 2 possible donor atoms", "distances_Å": {"Ga–O": [1.797, 2.96]}, "sum_of_those_bonds'_orders": 0.8, "relaxed_force_constant_N_per_m": 299, "ligand's_intrinsic_charge_e": -0.42}, {"ligand": "mmp", "count": 1, "binds": "by 2 of its 2 possible donor atoms", "distances_Å": {"Ga–O": [1.837, 2.182]}, "sum_of_those_bonds'_orders": 0.93, "ligand's_intrinsic_charge_e": -0.34}], "angles_degrees": {"O–Ga–O": [81, 82, 87, 91, 92, 105, 111, 113, 135, 162]}, "centre's_charge_e": {"intrinsic": 1.1, "Bader": 1.98}, "dipole_moment_D": 1.57, "highest_filled_level_eV": -6.68, "orbital_gap_eV": 6.45, "zero_point_energy_kJ_per_mol": 1257.1, "entropy_at_298_K_J_per_mol_K": 745, "strongest_harmonic_infrared_bands_[cm⁻¹,km/mol]": [[1004, 197], [1016, 139], [1215, 321], [3039, 169], [3125, 159]], "atoms_Å": "Ga 0.000 0.000 0.000; O 1.136 -0.060 -1.428; C 0.605 0.169 -2.706; C 1.185 -0.857 -3.667; C 0.955 1.582 -3.161; C -0.915 0.001 -2.668; O -1.367 0.722 -1.534; C -2.758 0.622 -1.289; H 0.783 -0.738 -4.677; H 0.961 -1.866 -3.315; H 2.268 -0.742 -3.712; H 0.515 2.317 -2.486; H 2.039 1.707 -3.152; H 0.594 1.779 -4.174; H -1.387 0.399 -3.572; H -1.182 -1.055 -2.547; H -2.949 1.162 -0.365; H -3.046 -0.424 -1.167; H -3.311 1.079 -2.114; O -0.519 1.280 1.150; C 0.200 2.208 1.911; C 0.770 1.545 3.162; C -0.773 3.311 2.305; C 1.314 2.837 1.087; O 2.216 1.837 0.692; C 3.176 2.297 -0.217; H 1.310 2.264 3.783; H -0.046 1.124 3.751; H 1.452 0.739 2.894; H -0.293 4.071 2.925; H -1.601 2.876 2.866; H -1.182 3.789 1.412; H 1.834 3.612 1.669; H 0.872 3.311 0.199; H 2.705 2.758 -1.092; H 3.845 3.031 0.251; H 3.756 1.438 -0.551; O -1.091 -1.472 0.123; C -0.727 -2.446 1.055; C -1.337 -3.776 0.639; C -1.205 -2.056 2.452; C 0.792 -2.581 1.029; O 1.341 -1.273 1.158; C 2.745 -1.247 0.965; H -1.022 -4.033 -0.374; H -2.424 -3.691 0.647; H -1.050 -4.584 1.316; H -0.954 -2.819 3.193; H -0.759 -1.108 2.759; H -2.287 -1.927 2.435; H 1.109 -3.003 0.069; H 1.169 -3.206 1.845; H 3.073 -0.232 1.164; H 2.989 -1.520 -0.064; H 3.222 -1.941 1.663"}}, {"species": "Ga(mmp)2", "name": "bis(1-methoxy-2-methyl-2-propoxo)gallium", "formula": "C10H22GaO4", "spin": "doublet", "⟨S²⟩_in_ωB97M-V": 0.752, "starts_relaxed": {"by the learned potential": 32, "by DFT, until clearly higher": 2}, "in_PBE0-D3(BJ)": {"bonds_to_the_centre": [{"ligand": "mmp", "count": 2, "binds": "by 2 of its 2 possible donor atoms", "distances_Å": {"Ga–O": [1.85, 2.267]}, "sum_of_those_bonds'_orders": 0.98, "ligand's_intrinsic_charge_e": -0.34}], "angles_degrees": {"O–Ga–O": [81, 87, 114, 158]}, "centre's_charge_e": {"intrinsic": 0.68, "Bader": 1.29}, "centre's_intrinsic_spin_population": 0.74, "dipole_moment_D": 1.27, "highest_filled_level_eV": -4.87, "orbital_gap_eV": 3.14, "zero_point_energy_kJ_per_mol": 835.9, "entropy_at_298_K_J_per_mol_K": 586, "strongest_harmonic_infrared_bands_[cm⁻¹,km/mol]": [[996, 218], [1151, 224], [1209, 200], [3033, 128], [3125, 114]], "atoms_Å": "Ga 0.000 0.000 0.000; O 1.103 -0.745 1.285; C 2.438 -0.324 1.315; C 2.984 -0.564 2.714; C 3.263 -1.091 0.285; C 2.486 1.175 1.027; O 1.772 1.403 -0.178; C 1.549 2.772 -0.454; H 2.370 -0.044 3.451; H 2.953 -1.631 2.936; H 4.017 -0.222 2.808; H 3.170 -2.160 0.477; H 4.321 -0.818 0.331; H 2.898 -0.892 -0.724; H 3.514 1.537 0.914; H 1.996 1.720 1.842; H 0.969 3.235 0.347; H 0.980 2.826 -1.380; H 2.506 3.288 -0.580; O -0.977 1.446 0.614; C -2.281 1.201 1.063; C -2.670 2.313 2.025; C -3.252 1.154 -0.115; C -2.298 -0.124 1.821; O -1.718 -1.107 0.978; C -1.470 -2.338 1.629; H -2.660 3.268 1.498; H -1.953 2.368 2.846; H -3.671 2.157 2.437; H -2.998 0.334 -0.789; H -4.284 1.022 0.219; H -3.183 2.089 -0.673; H -3.316 -0.429 2.089; H -1.694 -0.033 2.732; H -1.010 -3.002 0.900; H -0.782 -2.197 2.465; H -2.412 -2.771 1.979"}}, {"species": "mmp", "name": "1-methoxy-2-methyl-2-propoxyl radical", "formula": "C5H11O2", "smiles": "COCC(C)(C)[O]", "spin": "doublet", "⟨S²⟩_in_ωB97M-V": 0.755}], "run_times": ["search over shapes, conformers and spins, with the learned potential OrbMol-v2, 3 runs (18 to 55 atoms): 52 to 707 s each on 4 vCPUs (AMD EPYC).", "PBE0-D3(BJ) relaxations and vibrations, in the DFT code (55 atoms): 1,361 s on 32 vCPUs (AMD EPYC).", "single points in four functionals, with PBE0's charges and bond orders, in the DFT code (55 atoms): 440 s on 32 vCPUs (AMD EPYC).", "PBE0-D3(BJ) relaxations and vibrations, in the DFT code (37 atoms): 789 s on 16 vCPUs (AMD EPYC).", "single points in four functionals, with PBE0's charges and bond orders, in the DFT code (37 atoms): 220 s on 16 vCPUs (AMD EPYC).", "PBE0-D3(BJ) relaxations and vibrations, in the DFT code (18 atoms): 111 s on 8 vCPUs (AMD EPYC).", "single points in four functionals, with PBE0's charges and bond orders, in the DFT code (18 atoms): 78 s on 8 vCPUs (AMD EPYC).", "PBE0-D3(BJ) single points of the two unrelaxed fragments, in the DFT code (37 atoms): 25 s on 16 vCPUs (AMD EPYC)."]}